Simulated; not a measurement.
{"formula": "Ho2Ni2Pb", "space_group": "Cmmm", "property": "electron–phonon coupling and superconductivity", "method": {"name": "Harmonic phonons and their coupling to the electrons by linear response in r²SCAN, without spin–orbit coupling, and then the isotropic Eliashberg equations, with an assumed μ* of 0.13, the conventional value (arXiv:cond-mat/9604124), which we take at the phonons' root mean square energy", "program": "our DFT code", "known_error": "In our tests on 39 superconductors it gave 0.3 to 5.5 times the measured transition temperature, and typically 1.3 times, on 20 its λ was typically 1.5 times the value inferred from experiment, and a few metals that hardly superconduct, or don't, got transitions of up to 12 K, but no crystal in those tests has 4f moments."}, "notes": ["The mesh of phonons stands for a supercell 12 Å wide. The electrons' smearing of 0.4 eV, with which the phonons were calculated, can hide a weak charge-density wave. For the sums over the Fermi surface, the phonons and their coupling were interpolated onto a much denser mesh.", "With an eighth of the points on the mesh for the Fermi surface, λ comes out within 1%, and the transition within 0.1 K. The full mesh's density of states is within 3% of the converged one. The phonons' own mesh wasn't refined. At q = (0, 1, 0), q = (0, 1, 0.5), q = (0.5, 0.5, 0) and q = (0.5, 0.5, 0.5) in the reciprocal axes of the cell that is given, where a distortion would double the primitive cell, the phonons are merely interpolated, so an instability there could be missed.", "In our test, V and two compounds of Ni got three to five times their measured transitions, and other crystals that are rich in V, Cr or Ni may too.", "A transition temperature of zero means that none was found down to 0.1 K.", "Our own script gets the gap at 0 K, which is Δ and not 2Δ, from the isotropic transition by Mitrović's fit, the coherence length from that gap, and the penetration depth from λ and the plasma energy, as means over directions for a crystal without defects.", "The remaining notes are on the crystal's structure and ground state.", "Ho is calculated as trivalent, with its 4f electrons held in the core, so their moment and levels are left out. Its PAW file is pslibrary's, regenerated with an added f projector that was set by agreement with VASP.", "The ground state's values with spin–orbit coupling are our DFT code's without it, plus the changes that VASP finds in r²SCAN, since our DFT code can't add it with our PAW files that hold 4f electrons in the core."], "caution": "Some of these results are doubtful; see the notes after them.", "values": {"electron_phonon_coupling_lambda": 0.4, "lambda_by_the_element_that_moves": {"Ho": 0.17, "Ni": 0.13, "Pb": 0.11}, "three_lowest_branches_share_of_lambda_percent": 37, "most_strongly_coupled_share_of_the_zone_that_gives_half_of_lambda_percent": 43, "superconducting_temperature_without_4f_moments_K": 0.19, "superconducting_temperature_at_other_mu_star_without_4f_moments_K": {"0.10": 0.44, "0.16": 0}, "superconducting_temperature_anisotropic_without_4f_moments_K": 0.24, "superconducting_temperature_by_mcmillans_formula_without_4f_moments_K": 0.23, "superconducting_temperature_by_allen_and_dynes_formula_without_4f_moments_K": 0.23, "superconducting_gap_without_4f_moments_meV": 0.029, "london_penetration_depth_without_4f_moments_nm": 50, "coherence_length_without_4f_moments_nm": 2900, "sommerfeld_coefficient_with_phonon_enhancement_mJ_per_K2_per_mol_of_formula_units": 9.4, "states_of_both_spins_at_fermi_level_per_eV_per_atom": 0.57, "plasma_energy_eV": 4.7, "root_mean_square_fermi_speed_1e6_m_per_s": 0.55, "coupling_weighted_logarithmic_mean_phonon_energy_meV": 10, "coupling_weighted_root_mean_square_phonon_energy_meV": 13, "lambda_times_mean_square_phonon_energy_meV2": 69, "phonon_energy_below_which_half_of_lambda_lies_meV": 10, "highest_phonon_energy_meV": 26}, "structure": {"cell": {"a": 3.942, "b": 14.102, "c": 3.645}, "sites": [["Ho", "4i", 0, 0.1405, 0], ["Ni", "4j", 0, 0.2991, 0.5], ["Pb", "2c", 0.5, 0, 0.5]], "relaxed_in": "r²SCAN", "starting_structure": "a calculated one from the Materials Project"}, "ground_state": {"method": "r²SCAN", "program": "our DFT code", "energy_above_hull_meV_per_atom": 0, "magnetic_order_without_4f_moments": "none"}, "notes_on_the_results": {"notes": ["The anisotropic transition temperature is from equations that let the gap vary over the Fermi surface, and follow the density of states away from the Fermi level. At a quarter of that temperature, the middle 90% of the states at the Fermi level have gaps of 0.020 to 0.048 meV, a spread of 85% of their mean. With a transition under 1 K, that spread is unsure, and isn't among the values.", "Spin fluctuations are left out, and if they are strong here they would lower the transition, or remove it. The 4f moments of Ho, which would break the pairs and could remove any transition, are left out. Spin–orbit coupling is left out, which may matter with Pb.", "The remaining notes are on the crystal's structure and ground state.", "Learned potentials relaxed some other structures of this formula and put them higher, and DFT didn't calculate them, so one may still be lower."]}, "run_times": {"this_property": ["Our DFT code, r²SCAN single point, 2 runs (5 atoms): 9 s (100 k-points) and 21 s (880 k-points) on 4 vCPUs (Intel Xeon).", "Our DFT code, r²SCAN relaxation (5 atoms, 384 k-points, 2 steps): 16 s on 4 vCPUs (Intel Xeon).", "Our DFT code, r²SCAN DFPT electron–phonon coupling with its ground state, Boltzmann resistivity and Eliashberg equations (5 atoms, 324 k-points, 12-point q-mesh, 6,144-point fine k- and q-mesh): 22 min on 60 vCPUs (Intel Xeon).", "Together these used 22 vCPU-hours."]}}